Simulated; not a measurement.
{"conductor": "Cu (fcc)", "boundary": "Σ5 (310)[001] symmetric tilt boundary", "disorientation_deg": 36.9, "guest": "Ni", "series": ["The resistance that guests add to the Σ5 (310)[001] symmetric tilt boundary of Cu (fcc)", "The resistance that Ni adds to conductors' grain boundaries"], "method": "Landauer transmission at zero bias between two semi-infinite perfect crystals, from plane-wave PAW DFT in our DFT code, in r²SCAN, PBEsol and LAK (the meta-GGA of Lebeda, Aschebrock and Kümmel), all on one structure. The junction's potential comes from a slab of 84 atoms, with about 15 Å or more of each crystal, k-points that span 38 Å or more, a Gaussian smearing of 0.1 eV and no search for lower electronic states. The program then solved that slab again with Fermi–Dirac occupations at 300 K, on k-points that it chose for an error of 1% in the resistance (600 inequivalent ones in r²SCAN, where the table of runs counts the first run's). Each crystal's potential comes from a bulk run of its own. The plane waves fade out smoothly around 480 eV in r²SCAN, 360 eV in PBEsol and 570 eV in LAK. The conductance per area, G, is averaged over the electrons' energies at 300 K, with the atoms at rest, and is summed over 1,839 inequivalent k-points in r²SCAN, which the program refined. With G₁ and G₂ the perfect crystals' ballistic conductances, the specific resistance is 1/G − (1/G₁ + 1/G₂)/2, a formula that takes the arriving electrons' directions to be randomised. 1 fΩ m² is 10⁻¹⁵ Ω m². Those sizes and methods are of the cell with 4.95 guests per nm². The clean boundary has the same cutoffs, in its own repeat.", "structure_found_by": "The clean boundary is flat, ordered and at 0 K. 1,189 trials on interatomic potentials, ranked by the learned potential PET-MAD, proposed its forms. r²SCAN relaxed the best in a periodic bicrystal, whose boundaries are about 12 Å apart, and this is the lowest that ended soundly, or the simplest that ties with it. It was then set between two perfect crystals at r²SCAN's lattice, which were held at the offset of that bicrystal's grains, and r²SCAN relaxed the 17 Å between them again, in a slab with about 7 Å or more of each. At 1.24 guests per nm², a learned potential proposed the guest's sites, r²SCAN relaxed 7 of them, and the lowest sound one was taken. Each denser cell starts from that site in a smaller repeat, with no new search, so it needn't be the lowest form at its coverage, and whether it would form wasn't calculated. Every cell was relaxed as a bicrystal with guests at one of its two boundaries, whose grains could part and slide, and then between perfect crystals as the clean one was. The guests are an ordered array, and not a random one. The dilute guest had no moment over 0.1 μB, so no cell has spin.", "tests": "On 15 ordered grain boundaries in 11 conductors, 25 Å of each crystal in the slab changed the resistance by at most 0.5%. Relaxing a region about 10 Å thicker around each of those boundaries changed its resistance by at most 2%. As a second code, SIESTA with TBtrans repeated 200 of our smaller ordered boundaries in PBEsol, on the same structures and by the same formula. Of those, 95 had a guest, and 183 were drawn at random. It gave no result on 2 more. Our DFT code's whole resistance differed from SIESTA's by a median 1.3%, and by at most 20%. In seven null tests, in which the guest was the host's own atom in a shaken supercell, the resistance came within 1.5% of the clean boundary's, and our margin for a real change is twice that. Without the refined run, what the guests add in the main method moved by a median 0.2% of the clean boundary's resistance, and by at most 3%, in 51 cells of 19 cases. A null test at copper's coherent twin was then 3.6% off, so without that run the margin is 7% at a boundary that reflects under a tenth.", "lab_check": "We found no usable measurement of what a known amount of an impurity adds to a boundary's resistance. On elemental metals' clean boundaries this method missed its lab check, as in earlier studies, since real polycrystals resisted up to several times as much.", "the_dilute_site": {"about": "In r²SCAN, PBEsol and RPBE, on r²SCAN's structures, scaled to each method's lattice, at a fixed length and at 0 K. A negative energy favours the boundary over the guest's lowest site in the bulk. In 20 tests, twice the area moved such an energy by about 0.04 eV on average (3 to 6% of the mean size), and by 0.2 eV at most. The lab check above isn't of these energies.", "sort": "in place of Cu", "distance_from_the_boundary's_plane_A": 3.29, "segregation_energy_eV": {"r²SCAN": 0.0, "PBEsol": 0.0, "RPBE": 0.0}}, "by_coverage": [{"guests_per_nm2": 1.24, "guests'_spacing_along_their_rows_and_between_those_A": [9.1, 8.8], "doubts": ["Some of these results are doubtful; see the notes after them."], "results": {"r²SCAN": {"specific_resistance_fOhm_m2": 0.17, "conductance_per_fOhm_m2": 0.9576, "perfect_crystal's_ballistic_conductance_per_fOhm_m2": 1.14, "percent_of_channels_reflected": 16.3, "program's_estimate_of_the_k_sum's_error_in_the_conductance_percent": 0.4}, "PBEsol": {"specific_resistance_fOhm_m2": 0.169, "conductance_per_fOhm_m2": 0.9609, "perfect_crystal's_ballistic_conductance_per_fOhm_m2": 1.15, "percent_of_channels_reflected": 16.2, "program's_estimate_of_the_k_sum's_error_in_the_conductance_percent": 0.4}, "LAK": {"specific_resistance_fOhm_m2": 0.175, "conductance_per_fOhm_m2": 0.9511, "perfect_crystal's_ballistic_conductance_per_fOhm_m2": 1.14, "percent_of_channels_reflected": 16.7, "program's_estimate_of_the_k_sum's_error_in_the_conductance_percent": 0.5}}, "clean_boundary's_specific_resistance_fOhm_m2": {"r²SCAN": 0.153, "PBEsol": 0.152, "LAK": 0.157}, "added_resistance_fOhm_m2": {"r²SCAN": 0.017, "PBEsol": 0.017, "LAK": 0.018}, "added_as_percent_of_the_clean": {"r²SCAN": 11, "PBEsol": 11, "LAK": 11}, "agreement": "All 3 methods with a value have it raise the resistance, by 11%.", "in_r²SCAN": {"guest's_neighbours_within_1.25_times_its_shortest_bonds_A": {"Cu": [2.42, 2.49, 2.5, 2.5, 2.5, 2.5, 2.52, 2.53, 2.53, 2.53, 2.55, 2.55]}, "widening_over_the_clean_boundary_A": -0.01, "grains'_slide_from_the_start_A": 0.0, "largest_change_in_a_distance_under_3.5_A_from_the_start_A": 0.03, "guest's_Bader_charge_e": -0.08}, "notes_on_the_results": {"doubts": ["In LAK this cell or the clean one lacks the second, refined self-consistent run, so their difference is less sure."]}}, {"guests_per_nm2": 2.47, "guests'_spacing_along_their_rows_and_between_those_A": [6.7, 6.1], "results": {"r²SCAN": {"specific_resistance_fOhm_m2": 0.193, "conductance_per_fOhm_m2": 0.9368, "perfect_crystal's_ballistic_conductance_per_fOhm_m2": 1.14, "percent_of_channels_reflected": 18.1, "program's_estimate_of_the_k_sum's_error_in_the_conductance_percent": 0.3}, "PBEsol": {"specific_resistance_fOhm_m2": 0.192, "conductance_per_fOhm_m2": 0.9403, "perfect_crystal's_ballistic_conductance_per_fOhm_m2": 1.15, "percent_of_channels_reflected": 18.0, "program's_estimate_of_the_k_sum's_error_in_the_conductance_percent": 0.3}, "LAK": {"specific_resistance_fOhm_m2": 0.199, "conductance_per_fOhm_m2": 0.9303, "perfect_crystal's_ballistic_conductance_per_fOhm_m2": 1.14, "percent_of_channels_reflected": 18.5, "program's_estimate_of_the_k_sum's_error_in_the_conductance_percent": 0.3}}, "clean_boundary's_specific_resistance_fOhm_m2": {"r²SCAN": 0.153, "PBEsol": 0.152, "LAK": 0.157}, "added_resistance_fOhm_m2": {"r²SCAN": 0.04, "PBEsol": 0.04, "LAK": 0.042}, "added_as_percent_of_the_clean": {"r²SCAN": 26, "PBEsol": 26, "LAK": 27}, "agreement": "All 3 methods with a value have it raise the resistance, by 26% to 27%.", "in_r²SCAN": {"guest's_neighbours_within_1.25_times_its_shortest_bonds_A": {"Cu": [2.42, 2.5, 2.5, 2.5, 2.5, 2.5, 2.52, 2.53, 2.53, 2.53, 2.55, 2.55]}, "widening_over_the_clean_boundary_A": -0.01, "grains'_slide_from_the_start_A": 0.01, "largest_change_in_a_distance_under_3.5_A_from_the_start_A": 0.05, "guest's_Bader_charge_e": -0.08}}, {"guests_per_nm2": 4.95, "guests'_spacing_along_their_rows_and_between_those_A": [3.6, 5.6], "results": {"r²SCAN": {"specific_resistance_fOhm_m2": 0.247, "conductance_per_fOhm_m2": 0.8923, "perfect_crystal's_ballistic_conductance_per_fOhm_m2": 1.14, "percent_of_channels_reflected": 22.0, "program's_estimate_of_the_k_sum's_error_in_the_conductance_percent": 0.2}, "PBEsol": {"specific_resistance_fOhm_m2": 0.245, "conductance_per_fOhm_m2": 0.8957, "perfect_crystal's_ballistic_conductance_per_fOhm_m2": 1.15, "percent_of_channels_reflected": 22.0, "program's_estimate_of_the_k_sum's_error_in_the_conductance_percent": 0.2}, "LAK": {"specific_resistance_fOhm_m2": 0.254, "conductance_per_fOhm_m2": 0.8855, "perfect_crystal's_ballistic_conductance_per_fOhm_m2": 1.14, "percent_of_channels_reflected": 22.4, "program's_estimate_of_the_k_sum's_error_in_the_conductance_percent": 0.3}}, "clean_boundary's_specific_resistance_fOhm_m2": {"r²SCAN": 0.153, "PBEsol": 0.152, "LAK": 0.157}, "added_resistance_fOhm_m2": {"r²SCAN": 0.094, "PBEsol": 0.093, "LAK": 0.096}, "added_as_percent_of_the_clean": {"r²SCAN": 61, "PBEsol": 62, "LAK": 61}, "agreement": "All 3 methods with a value have it raise the resistance, by 61% to 62%.", "in_r²SCAN": {"guest's_neighbours_within_1.25_times_its_shortest_bonds_A": {"Cu": [2.42, 2.49, 2.5, 2.5, 2.5, 2.5, 2.51, 2.52, 2.52, 2.53, 2.55, 2.55]}, "widening_over_the_clean_boundary_A": -0.03, "grains'_slide_from_the_start_A": 0.02, "largest_change_in_a_distance_under_3.5_A_from_the_start_A": 0.07, "guest's_Bader_charge_e": -0.07}}], "the_boundary": {"about": "In r²SCAN, for the clean boundary in the periodic bicrystal. A bond joins atoms within 3.05 Å. An atom is disturbed if its neighbours lie, as a root mean square, over a tenth of the shortest bond from their places in either grain.", "lattice_constants_A": [3.576, 3.576, 3.576], "energy_J_m2": 0.972, "excess_volume_A3_per_A2": 0.33, "repeat's_area_A2": 20.2, "the_boundary's_plane_is": "a mirror", "disturbed_atoms_per_nm2": 29.7, "net_bonds_missing_per_nm2": 14.8, "shortest_distances_A": {"bicrystal": {"Cu–Cu": 2.29}, "bulk": {"Cu–Cu": 2.53}}}, "structure_at_4.95_guests_per_nm2": {"guest's_place_among_the_atoms_between_counted_from_0": 9, "repeat_in_the_plane_A": [[3.5757, 0.0, 0.0], [0.0, 5.6536, 0.0]], "lower_crystal": {"fills_the_heights_below_A": 2.965, "vectors_A": [[-3.5757, 0.0, 0.0], [0.0, -5.6536, 0.0], [1.7878, -1.6961, 0.5654]], "atoms_A": [["Cu", 0.894, 0.851, 5.509]]}, "atoms_between_A": [["Cu", 0.894, 1.982, 3.241], ["Cu", 2.682, 0.284, 3.804], ["Cu", 0.894, 4.238, 4.373], ["Cu", 2.682, 2.542, 4.935], ["Cu", 0.894, 0.847, 5.497], ["Cu", 2.682, 4.804, 6.057], ["Cu", 0.894, 3.106, 6.626], ["Cu", 2.682, 1.41, 7.19], ["Cu", 0.894, 5.346, 7.743], ["Ni", 2.682, 3.675, 8.276], ["Cu", 0.894, 1.948, 8.851], ["Cu", 2.682, 0.262, 9.445], ["Cu", 0.894, 4.216, 9.97], ["Cu", 2.682, 2.496, 10.391], ["Cu", 2.682, 4.729, 11.537], ["Cu", 0.894, 0.912, 11.554], ["Cu", 2.682, 2.496, 12.682], ["Cu", 0.894, 4.222, 13.099], ["Cu", 2.682, 0.268, 13.632], ["Cu", 0.894, 1.928, 14.23], ["Cu", 2.682, 3.672, 14.818], ["Cu", 0.894, 5.35, 15.36], ["Cu", 2.682, 1.389, 15.916], ["Cu", 0.894, 3.086, 16.489], ["Cu", 2.682, 4.789, 17.061], ["Cu", 0.894, 0.827, 17.619], ["Cu", 2.682, 2.521, 18.177], ["Cu", 0.894, 4.217, 18.744], ["Cu", 2.682, 0.263, 19.314], ["Cu", 0.894, 1.96, 19.875]], "upper_crystal": {"fills_the_heights_above_A": 20.153, "vectors_A": [[3.5757, 0.0, 0.0], [0.0, 5.6536, 0.0], [-1.7878, 1.6961, 0.5654]], "atoms_A": [["Cu", 0.894, 0.827, 17.609]]}}, "notes_on_the_results": {"doubts": ["In r²SCAN the guest hardly binds to this boundary, if at all, so it wouldn't gather there. Its site lies 3.3 Å from the plane, inside a grain."]}, "run_times": ["r²SCAN relaxation between two leads, in our DFT code, 4 runs (54 to 216 atoms): 11 to 34 s each on one H200.", "r²SCAN relaxation of a bicrystal and its third vector, in our DFT code, 4 runs (80 to 160 atoms): 11 to 18 s each on one H200.", "r²SCAN transmission in our DFT code, 4 runs (84 to 336 atoms): 85 to 7,016 s each on one H200.", "PBEsol transmission in our DFT code, 4 runs (84 to 336 atoms): 87 to 6,177 s each on one H200.", "transmission in our DFT code, with no result as it passed its time limit: 7,204 s on one H200.", "LAK transmission in our DFT code, in which at least one calculation stopped for want of memory: 181 s on 32 vCPUs (AMD EPYC).", "LAK transmission in our DFT code, 4 runs (84 to 336 atoms): 112 to 4,436 s each on one H200.", "r²SCAN relaxation of a bicrystal and its third vector, in our DFT code, 2 runs (40 atoms): 16 to 66 s each on 16 vCPUs (AMD EPYC)."]}